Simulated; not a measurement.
{"material": "amorphous SiO₂/largely crystalline HfO₂ with an oxide layer of 75% Nb and 25% Th", "family": "dipole layers between amorphous silica and largely crystalline hafnia", "design": {"dopant": "Nb", "codopant": "Th", "share": 25}, "added_cations_1e14_per_cm2": {"Nb": 5.44, "Th": 1.81}, "method": "Learned potentials made this structure. NEP89 quenched the two films, and PET-MAD relaxed them, and then, with every mass set to 25 u, melted the middle of the stack at 5000 K, held it at 3200 K for 4.5 ps, cooled it to 1400 K in 9 ps and then to 100 K, and relaxed it. r²SCAN at 500 eV (PAW, Γ point, dipole correction) then relaxed it for up to 12 steps, towards 0.12 eV/Å. Atoms tagged 0 stayed where the potentials put them, and those tagged 2 moved as one body. The undoped stacks' and crystalline oxides' values were calculated beforehand in the DFT code, with the same PAW files. A threshold shift is the vacuum step of a blank, which is the same stack with a layer of HfO₂, less this stack's.", "check_against_measurements": "This method missed its check: for six elements, differences between mean shifts were 0.32 V off, where 0.25 was allowed and predicting no change gives 0.44. That supports a large change's direction, and not its size. The other quantities are unchecked. No measured shift was compared for Nb. No measured shift was compared for Th.", "limits": "There is no silicon channel, gate metal or fixed charge, and the layer was put at the interface by hand. The potentials have no explicit long-range electrostatics. PET-MAD's energies favour large dipoles more than r²SCAN's do, so it probably exaggerates differences between layers. The slab's free faces can set its gap. The melt's height is fixed by an assumed volume for each oxide, which the added thickness mostly repeats.", "note": "This is one small glass. Its step scatters from glass to glass by 0.6 to 1.2 V, depending on the layer, so only the mean of many is a prediction. A state's shares are as the DFT code divides it among the atoms, and another division would give other shares.", "zero_of_the_shifts": "The blank only adds HfO₂ to HfO₂, which should shift nothing, yet its vacuum step lies 0.26 ± 0.05 V from that of the stack with no layer, for an unknown cause. So the zero of these shifts is unsure by about that much, and those from the blank were mostly more negative than the measured ones. This layer's mean shift is negative from the blank and positive from the stack with no layer, so the calculation doesn't show which way it moves a threshold.", "threshold_shift_of_all_cells_V": {"mean": -0.131, "standard_error": 0.058, "cells": 126, "mean_from_the_stack_with_no_layer": 0.15}, "r2SCAN": {"vacuum_step_hafnia_less_silica_eV": -1.809, "slab_gap_eV": 3.105, "highest_filled_state_shares": {"Si": 0.01, "O": 0.96, "Hf": 0.01, "Nb": 0.02, "Th": 0.0}, "lowest_empty_state_shares": {"Si": 0.01, "O": 0.31, "Hf": 0.01, "Nb": 0.66, "Th": 0.01}, "threshold_shift_V": 0.183, "largest_force_left_eV_per_angstrom": 0.089, "dopants": {"Nb": {"effective_coordination_number": 4.81, "oxygen_bond_angstrom": 1.925, "share_of_its_oxygens_on_Si": 0.33, "share_of_its_oxygens_on_Hf": 0.29}, "Th": {"effective_coordination_number": 5.67, "oxygen_bond_angstrom": 2.347, "share_of_its_oxygens_on_Si": 0.25, "share_of_its_oxygens_on_Hf": 0.33}}, "Si_O_Si_bridges": 43, "oxygens_on_one_Si": 10, "O_O_bonds": 0}, "structure_from_the_learned_potentials": {"cell_angstrom": [10.5, 10.5, 30.0], "elements": "Si Si O O Si O O Si O Si Si Si O O O O Si Si O O O O Si O O O O O Si O Si O O O O O Si O Si O Si O O O O O O O O O Si O Si Si Si Si O Si O O O O O Si Si O O O O O O Si O O O O O O Hf O O O O O Hf O O Hf O Hf O O Hf O O O Hf Hf O Hf Hf O O Hf O O O O Hf Hf O Hf Hf Hf O O O O Hf O O O O O O O Hf O Hf Hf O O Hf O O O O Hf Hf Hf O Hf O O O Nb O O Nb O O O Th O O O O O Nb O Th O O O O Nb Nb Nb O O O", "tags": "100111101110010111010010101001011010100111000111111010001110000100111010112212212112222221111121121222211212222121211112221111112122212121211122111111111111111111111111111", "positions_angstrom": [[6.908, 4.377, 12.256], [10.06, 7.42, 6.487], [2.42, 7.739, 7.625], [3.738, 8.423, 10.046], [9.356, 8.923, 13.653], [0.871, 3.528, 9.736], [4.405, 4.219, 10.069], [6.4, 3.985, 7.033], [3.38, 8.388, 12.871], [1.966, 1.473, 12.225], [7.048, 0.207, 12.856], [7.18, 6.887, 6.181], [9.618, 8.591, 7.539], [3.323, 2.086, 12.894], [2.889, 2.609, 8.55], [0.603, 9.436, 10.062], [1.039, 3.968, 11.306], [7.984, 3.573, 9.597], [6.654, 5.325, 6.091], [9.089, 4.704, 9.88], [2.307, 5.9, 5.83], [6.117, 7.909, 5.45], [4.08, 4.834, 11.513], [0.992, 3.598, 7.024], [2.523, 4.476, 11.763], [8.722, 7.001, 5.621], [9.618, 7.23, 10.611], [6.251, 1.048, 8.597], [8.091, 9.01, 7.904], [7.042, 1.3, 14.123], [3.432, 8.661, 8.476], [2.216, 0.833, 10.763], [8.536, 10.063, 12.869], [0.709, 1.144, 8.471], [5.295, 4.457, 12.513], [4.889, 4.062, 7.603], [9.218, 5.734, 11.109], [2.571, 5.163, 8.304], [4.986, 8.916, 6.075], [1.706, 7.315, 11.125], [1.563, 0.113, 9.446], [0.058, 8.56, 12.636], [0.806, 8.001, 5.583], [0.138, 6.085, 7.248], [6.625, 2.439, 6.452], [9.556, 3.88, 16.562], [8.417, 1.985, 9.506], [7.801, 5.733, 11.92], [0.004, 5.079, 11.875], [6.841, 0.671, 11.297], [3.252, 7.686, 11.401], [2.778, 10.134, 8.468], [0.344, 8.185, 11.086], [1.266, 2.675, 8.358], [3.678, 4.028, 8.67], [6.469, 0.862, 6.972], [4.21, 6.424, 11.491], [3.484, 2.47, 14.487], [6.995, 3.527, 10.873], [7.447, 4.266, 8.233], [7.717, 10.283, 6.916], [4.834, 8.659, 7.681], [3.55, 8.438, 5.388], [7.377, 0.715, 9.751], [1.484, 5.181, 7.078], [7.299, 7.582, 7.666], [0.817, 2.6, 12.142], [7.964, 9.719, 9.381], [4.464, 1.352, 15.114], [5.354, 0.035, 6.048], [1.384, 0.373, 13.268], [2.321, 7.546, 6.011], [5.905, 9.749, 13.505], [1.258, 0.89, 17.055], [3.637, 4.325, 24.56], [6.082, 7.82, 24.608], [7.806, 0.823, 20.881], [6.402, 6.068, 22.796], [7.519, 0.82, 23.076], [1.827, 4.18, 17.113], [3.681, 6.065, 22.6], [5.295, 6.842, 15.092], [2.52, 7.762, 20.896], [8.936, 9.567, 22.599], [7.52, 4.319, 23.082], [8.89, 7.82, 24.557], [3.636, 0.821, 24.551], [2.271, 7.817, 23.078], [6.078, 0.815, 24.601], [1.372, 4.377, 19.245], [7.936, 9.578, 18.899], [0.188, 2.679, 18.658], [9.118, 9.552, 20.563], [7.78, 5.982, 19.131], [8.884, 0.822, 24.552], [5.407, 9.548, 18.935], [1.266, 7.742, 19.173], [10.184, 6.068, 24.185], [0.145, 6.018, 18.979], [2.271, 4.319, 23.082], [4.936, 9.566, 24.18], [6.401, 2.57, 22.794], [1.156, 9.568, 22.798], [6.522, 4.303, 19.134], [2.644, 2.569, 19.087], [6.081, 4.315, 24.612], [4.843, 9.196, 15.952], [8.93, 2.573, 22.6], [4.933, 6.066, 24.188], [2.268, 0.82, 23.08], [3.68, 2.576, 22.601], [9.209, 5.985, 20.482], [7.522, 7.817, 23.081], [4.018, 2.557, 20.538], [1.152, 6.067, 22.791], [10.344, 4.214, 20.665], [7.56, 3.762, 13.574], [7.779, 7.872, 20.902], [9.152, 2.565, 20.396], [8.888, 4.325, 24.558], [3.684, 9.565, 22.595], [1.151, 2.568, 22.79], [9.12, 0.736, 17.252], [5.073, 7.788, 20.696], [7.846, 2.646, 18.912], [2.561, 0.802, 20.936], [1.489, 0.898, 19.119], [10.327, 0.677, 20.267], [10.183, 9.567, 24.187], [3.956, 6.105, 20.463], [0.832, 7.816, 24.608], [0.827, 0.82, 24.609], [4.933, 2.568, 24.186], [5.094, 4.392, 20.634], [0.831, 4.316, 24.608], [7.836, 4.236, 20.948], [3.64, 7.819, 24.55], [3.95, 9.544, 20.456], [10.182, 2.568, 24.184], [6.55, 7.766, 19.18], [6.489, 1.044, 16.981], [6.467, 0.87, 19.139], [6.407, 9.566, 22.788], [8.93, 6.07, 22.599], [2.664, 6.111, 18.829], [3.634, 8.257, 14.778], [5.077, 0.773, 20.717], [7.58, 9.467, 15.62], [0.538, 2.828, 16.644], [8.466, 7.64, 14.034], [2.423, 9.547, 19.012], [2.002, 2.272, 15.134], [7.651, 3.184, 15.644], [2.558, 4.408, 20.917], [10.079, 9.486, 15.066], [10.425, 8.776, 17.964], [2.375, 9.532, 15.322], [6.055, 4.182, 17.079], [0.989, 0.373, 15.103], [7.732, 5.559, 15.553], [4.056, 5.268, 16.63], [7.344, 7.703, 17.238], [3.994, 3.928, 14.915], [10.13, 1.782, 15.177], [5.252, 6.143, 18.715], [7.15, 7.219, 15.404], [8.871, 9.531, 17.092], [5.91, 0.152, 15.422], [10.336, 7.934, 20.597], [5.34, 2.531, 19.004], [2.778, 6.887, 15.624]]}, "structure_after_r2SCAN": {"cell_angstrom": [10.5, 10.5, 30.0], "elements": "Si Si O O Si O O Si O Si Si Si O O O O Si Si O O O O Si O O O O O Si O Si O O O O O Si O Si O Si O O O O O O O O O Si O Si Si Si Si O Si O O O O O Si Si O O O O O O Si O O O O O O Hf O O O O O Hf O O Hf O Hf O O Hf O O O Hf Hf O Hf Hf O O Hf O O O O Hf Hf O Hf Hf Hf O O O O Hf O O O O O O O Hf O Hf Hf O O Hf O O O O Hf Hf Hf O Hf O O O Nb O O Nb O O O Th O O O O O Nb O Th O O O O Nb Nb Nb O O O", "tags": "100111101110010111010010101001011010100111000111111010001110000100111010112212212112222221111121121222211212222121211112221111112122212121211122111111111111111111111111111", "positions_angstrom": [[6.921, 4.277, 12.172], [10.06, 7.42, 6.487], [2.42, 7.739, 7.625], [3.753, 8.382, 10.029], [9.27, 8.796, 13.476], [0.909, 3.527, 9.742], [4.387, 4.221, 10.073], [6.4, 3.985, 7.033], [3.266, 8.37, 12.796], [1.903, 1.391, 12.161], [6.965, 0.115, 12.759], [7.18, 6.887, 6.181], [9.618, 8.591, 7.539], [3.301, 1.93, 12.798], [2.889, 2.609, 8.55], [0.575, 9.368, 9.963], [1.054, 3.937, 11.315], [7.984, 3.505, 9.556], [6.654, 5.325, 6.091], [9.128, 4.573, 9.876], [2.307, 5.9, 5.83], [6.117, 7.909, 5.45], [4.083, 4.794, 11.534], [0.992, 3.598, 7.024], [2.537, 4.412, 11.822], [8.722, 7.001, 5.621], [9.598, 7.128, 10.476], [6.251, 1.048, 8.597], [8.091, 9.01, 7.904], [6.953, 1.179, 14.039], [3.432, 8.661, 8.476], [2.165, 0.776, 10.712], [8.449, 9.963, 12.742], [0.709, 1.144, 8.471], [5.326, 4.407, 12.496], [4.889, 4.062, 7.603], [9.224, 5.654, 11.058], [2.571, 5.163, 8.304], [4.986, 8.916, 6.075], [1.687, 7.231, 10.994], [1.526, 0.074, 9.401], [-0.004, 8.461, 12.49], [0.806, 8.001, 5.583], [0.138, 6.085, 7.248], [6.625, 2.439, 6.452], [9.572, 3.825, 16.407], [8.442, 1.929, 9.473], [7.796, 5.642, 11.841], [0.018, 5.065, 11.86], [6.77, 0.659, 11.24], [3.211, 7.631, 11.347], [2.778, 10.134, 8.468], [0.318, 8.092, 10.948], [1.266, 2.675, 8.358], [3.678, 4.028, 8.67], [6.469, 0.862, 6.972], [4.18, 6.387, 11.532], [3.419, 2.322, 14.381], [6.936, 3.458, 10.776], [7.447, 4.266, 8.233], [7.717, 10.283, 6.916], [4.834, 8.659, 7.681], [3.55, 8.438, 5.388], [7.372, 0.691, 9.729], [1.484, 5.181, 7.078], [7.299, 7.582, 7.666], [0.788, 2.557, 12.12], [7.957, 9.693, 9.384], [4.354, 1.2, 15.06], [5.354, 0.035, 6.048], [1.276, 0.265, 13.146], [2.321, 7.546, 6.011], [5.811, 9.652, 13.374], [1.209, 0.777, 16.872], [3.661, 4.141, 24.326], [6.106, 7.636, 24.374], [7.82, 0.65, 20.652], [6.426, 5.884, 22.562], [7.543, 0.636, 22.842], [1.838, 4.04, 16.921], [3.705, 5.881, 22.366], [5.191, 6.732, 14.916], [2.529, 7.586, 20.66], [8.96, 9.383, 22.365], [7.544, 4.135, 22.848], [8.914, 7.636, 24.322], [3.66, 0.637, 24.317], [2.294, 7.633, 22.843], [6.101, 0.631, 24.367], [1.366, 4.217, 19.046], [7.911, 9.376, 18.705], [0.175, 2.525, 18.465], [9.133, 9.372, 20.328], [7.782, 5.805, 18.912], [8.908, 0.638, 24.318], [5.394, 9.362, 18.717], [1.266, 7.573, 18.933], [10.208, 5.884, 23.951], [0.144, 5.85, 18.766], [2.295, 4.135, 22.848], [4.959, 9.382, 23.945], [6.425, 2.386, 22.559], [1.18, 9.384, 22.564], [6.522, 4.121, 18.918], [2.646, 2.397, 18.86], [6.105, 4.131, 24.377], [4.743, 9.054, 15.85], [8.953, 2.389, 22.365], [4.957, 5.882, 23.953], [2.291, 0.636, 22.846], [3.704, 2.392, 22.367], [9.214, 5.819, 20.253], [7.546, 7.633, 22.847], [4.019, 2.38, 20.31], [1.176, 5.883, 22.556], [10.35, 4.049, 20.459], [7.638, 3.573, 13.406], [7.803, 7.681, 20.681], [9.162, 2.395, 20.156], [8.912, 4.141, 24.323], [3.708, 9.381, 22.361], [1.174, 2.384, 22.556], [9.063, 0.526, 17.049], [5.088, 7.609, 20.489], [7.862, 2.476, 18.668], [2.57, 0.625, 20.706], [1.49, 0.73, 18.903], [10.328, 0.497, 20.032], [10.207, 9.383, 23.952], [3.962, 5.936, 20.238], [0.856, 7.632, 24.373], [0.85, 0.636, 24.375], [4.956, 2.384, 23.952], [5.095, 4.226, 20.409], [0.855, 4.132, 24.374], [7.843, 4.051, 20.712], [3.664, 7.635, 24.316], [3.949, 9.363, 20.218], [10.206, 2.384, 23.95], [6.554, 7.585, 18.977], [6.459, 0.876, 16.827], [6.469, 0.678, 18.946], [6.43, 9.382, 22.554], [8.954, 5.886, 22.365], [2.665, 5.939, 18.605], [3.513, 8.142, 14.682], [5.077, 0.582, 20.505], [7.482, 9.3, 15.435], [0.525, 2.733, 16.46], [8.387, 7.503, 13.822], [2.41, 9.379, 18.78], [1.906, 2.153, 14.958], [7.685, 3.014, 15.496], [2.569, 4.231, 20.694], [9.978, 9.329, 14.906], [10.394, 8.598, 17.752], [2.258, 9.423, 15.215], [6.05, 3.994, 16.89], [0.866, 0.238, 14.968], [7.605, 5.424, 15.314], [4.055, 5.149, 16.443], [7.345, 7.528, 17.032], [3.944, 3.778, 14.768], [10.028, 1.678, 15.041], [5.252, 5.976, 18.498], [7.066, 7.09, 15.187], [8.819, 9.324, 16.875], [5.813, -0.0, 15.3], [10.358, 7.77, 20.371], [5.36, 2.348, 18.822], [2.679, 6.759, 15.511]]}, "run_times": ["melt and quench of 2 cells with the learned potential PET-MAD, 64 runs (171 atoms): 2,318 to 5,538 s each on 4 vCPUs (AMD EPYC, Intel Xeon).", "r²SCAN relaxation, 128 runs (171 atoms): 137 to 704 s each on 16 vCPUs (AMD EPYC, Intel Xeon).", "HSE06 single point, 4 runs (171 atoms): 494 to 1,164 s each on 16 vCPUs (AMD EPYC, Intel Xeon)."]}